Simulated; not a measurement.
{"formula": "LaRuAl", "space_group": "Pnma", "property": "plasma frequency and Fermi velocity", "method": {"name": "r²SCAN", "program": "The DFT code and BoltzTraP2 26.3.1", "known_error": "In our tests on 28 metals, its plasma frequencies missed the measured ones by 13% in the median and were mostly too high, most of all in the magnets Fe and FeSn, at 1.7 and 2.6 times the measured."}, "notes": ["BoltzTraP2 interpolated the bands from 385 irreducible k-points. The sums over the Fermi surface are at 300 K, without spin–orbit coupling. The plasma frequency is Drude's, unscreened. All electrons are taken to have one mean free path λ, which isn't calculated. Correlations that make electrons heavier are left out."], "structure": {"cell": {"a": 7.221, "b": 4.026, "c": 8.53}, "sites": [["La", "4c", 0.0274, 0.25, 0.1832], ["Ru", "4c", 0.2754, 0.25, 0.8742], ["Al", "4c", 0.1298, 0.25, 0.5507]], "relaxed_in": "r²SCAN", "starting_structure": "a calculated one from the Alexandria database"}, "values": {"plasma_frequency_eV": 3.57, "rms_fermi_velocity_1e5_m_per_s": 4.24, "resistivity_times_mean_free_path_1e-16_ohm_m2": 17.5, "lowest_plasma_frequency_eV": 2.99, "highest_plasma_frequency_eV": 4.04, "resistivity_times_mean_free_path_along_best_axis_1e-16_ohm_m2": 12.2, "resistivity_times_mean_free_path_along_worst_axis_1e-16_ohm_m2": 28.8}, "ground_state": {"method": "r²SCAN", "program": "dft", "energy_above_hull_meV_per_atom": 66, "magnetic_order": "none"}, "notes_on_the_results": {"notes": ["The plasma frequency is 4.04 eV along b, 3.60 along a and 2.99 along c, with a root mean square of 3.57. On their own k-mesh, these sums have 0.56 states per eV and atom at the Fermi level.", "The resistivity times λ is 12.2 × 10⁻¹⁶ Ω m² along b, 18.3 along a and 28.8 along c, with a harmonic mean of 17.5."]}, "run_times": {"this_property": ["r²SCAN single point with band energies, 5 runs (12 atoms, 168 k-points): from 9 s (bands at 69 k-points) to 22 s (bands at 385 k-points) on 16 vCPUs (AMD EPYC), summing to 74 s.", "BoltzTraP2, band interpolation and Boltzmann transport, 3 runs (12 atoms, 8 bands): from 3 s (69 irreducible k-points) to 4 s (385 irreducible k-points) on 4 vCPUs (AMD EPYC), summing to 10 s.", "Together these used 20 vCPU-minutes."]}}